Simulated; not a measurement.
{"material": "amorphous B₀.₉Ga₀.₁O₁.₅ on 4H-SiC", "family": "amorphous insulators on GaN and silicon carbide", "design": {"channel": "4H-SiC", "host": "B", "guest": "Ga", "share": 0.1, "nitrogen": 0}, "what": "one cell of amorphous B₀.₉Ga₀.₁O₁.₅", "formula": "Ga5B47O78", "method": "Quenched from the melt with the learned potential PET-MAD, which also gave the vibrations, and relaxed with its cell in r²SCAN (our DFT code). The gap with vibrations is from one snapshot, so its difference from the gap at rest is noisy. A gap is at Γ. It passes over one filled level for every 20 anions, and up to as many empty ones that are spread over fewer than ten atoms. The optical permittivity is from r²SCAN in VASP.", "check_against_measurements": {"summary": "Barriers for holes were compared with 18 photoemission values from three groups, mostly of simple oxides on GaN. A change of insulator within one group's values was 0.63 eV off, against 1.03 eV for predicting no change, but among the metal oxides alone it was hardly better than predicting no change. Barriers for electrons failed the same check (1.6 eV off, no better than no change), and oxynitrides, the interface's own dipole and the other properties are unchecked.", "properties": {"barrier for holes": {"bar": "missed, with an error in a change of 0.63 eV, where 0.5 was allowed and predicting no change gives 1.03", "least_change_taken_as_resolved": "0.65 eV"}}, "failed": {"barrier for electrons": "an error in a change of 1.63 eV, against a bar of 0.50 and 1.60 for predicting no change"}}, "known_limit": "Against 12 measured cases on GaN and SiC, ten of this method's conduction edges were within about 0.8 eV, as often high as low. MgO's was about 3 eV too low, and that of an oxide of Al and Ti 1.5 eV too high. So a change in the barrier for electrons between insulators was no better than predicting none.", "caveats": ["By our own rule, a cell is partly crystallised if its cations' strongest Bragg peak is over half a perfect crystal's. Glassy ones have 0.15 to 0.4 of it, and some lie between.", "The hybrid's gaps of these glasses can miss those of real films by about 2 eV either way. Silica's is 9.9 eV against a measured 8.9 (Afanas'ev and Stesmans, 2000), and MgO's barriers on GaN are 2.3 eV for holes and 0.1 for electrons, against a measured 1.2 and 2.8 (Supardan and colleagues, 2019)."], "quench_ps": 14.1, "partly_crystallised": false, "density_g_cm3": 1.909, "optical_permittivity_zz": 2.08, "gap_ev": {"r2scan": 5.589, "hse06": 6.788, "dielectric_dependent_pbe0": 9.991, "dielectric_dependent_pbe0_with_vibrations": 9.516}, "cations": {"B": {"anions_around": 3.0, "median_bond_angstrom": 1.368}, "Ga": {"anions_around": 3.8, "median_bond_angstrom": 1.799}}, "largest_force_left_ev_angstrom": 0.037, "structure_from_learned_potential": {"lattice_angstrom": [[12.284, 0.0, 0.0], [0.0, 12.284, 0.0], [0.0, 0.0, 12.284]], "sites_fractional": [["B", 0.3351, 0.0716, 0.8936], ["B", 0.0749, 0.3822, 0.5358], ["B", 0.6006, 0.8158, 0.3324], ["O", 0.1557, 0.6204, 0.3258], ["O", 0.5325, 0.1486, 0.6189], ["B", 0.4227, 0.9297, 0.3529], ["B", 0.1421, 0.2906, 0.6855], ["B", 0.9784, 0.8602, 0.6515], ["O", 0.9888, 0.3194, 0.4999], ["O", 0.6433, 0.7666, 0.7192], ["O", 0.6903, 0.225, 0.7001], ["B", 0.4509, 0.3627, 0.0699], ["O", 0.3167, 0.588, 0.526], ["O", 0.5613, 0.0028, 0.7456], ["O", 0.8878, 0.2565, 0.8228], ["O", 0.2968, 0.577, 0.1986], ["O", 0.3251, 0.6762, 0.8453], ["B", 0.8957, 0.0966, 0.2116], ["B", 0.9948, 0.2481, 0.8047], ["O", 0.7617, 0.9507, 0.1301], ["B", 0.9928, 0.5647, 0.4932], ["O", 0.5515, 0.3364, 0.6201], ["O", 0.6765, 0.7629, 0.9469], ["O", 0.0279, 0.9088, 0.0651], ["O", 0.6154, 0.0355, 0.2151], ["B", 0.4691, 0.2493, 0.3479], ["O", 0.6981, 0.5999, 0.7929], ["O", 0.7087, 0.5378, 0.981], ["O", 0.1085, 0.1032, 0.3246], ["B", 0.2258, 0.6733, 0.7929], ["O", 0.8311, 0.4304, 0.6443], ["O", 0.4547, 0.0826, 0.1254], ["O", 0.4384, 0.0264, 0.3076], ["B", 0.1599, 0.115, 0.2257], ["O", 0.8733, 0.8394, 0.6186], ["O", 0.6522, 0.6637, 0.1735], ["B", 0.7089, 0.5222, 0.8684], ["O", 0.1421, 0.0404, 0.1444], ["O", 0.0731, 0.4903, 0.5162], ["B", 0.0186, 0.0319, 0.5607], ["B", 0.0201, 0.0477, 0.3616], ["O", 0.7007, 0.5305, 0.3086], ["B", 0.7939, 0.9053, 0.5788], ["B", 0.5151, 0.0483, 0.6555], ["O", 0.6812, 0.8617, 0.2762], ["O", 0.5236, 0.285, 0.4378], ["O", 0.5627, 0.9127, 0.9156], ["B", 0.2905, 0.2824, 0.2451], ["B", 0.9553, 0.2169, 0.5244], ["B", 0.5094, 0.9709, 0.8394], ["O", 0.4064, 0.268, 0.1082], ["B", 0.4075, 0.5325, 0.4935], ["Ga", 0.9436, 0.8062, 0.0078], ["B", 0.6826, 0.9511, 0.209], ["O", 0.4868, 0.5834, 0.4299], ["B", 0.644, 0.7743, 0.6096], ["O", 0.7143, 0.4114, 0.8481], ["O", 0.3046, 0.7396, 0.2937], ["B", 0.7693, 0.1967, 0.0973], ["O", 0.9202, 0.0524, 0.3102], ["O", 0.2282, 0.0747, 0.8638], ["O", 0.8519, 0.1909, 0.491], ["O", 0.4065, 0.5894, 0.6934], ["Ga", 0.6878, 0.2016, 0.3267], ["O", 0.2624, 0.3878, 0.2204], ["B", 0.0422, 0.0066, 0.1082], ["O", 0.0396, 0.779, 0.6944], ["B", 0.6624, 0.6243, 0.2719], ["B", 0.4972, 0.3502, 0.5255], ["O", 0.6936, 0.8588, 0.5563], ["B", 0.7547, 0.007, 0.0318], ["B", 0.7881, 0.0976, 0.4924], ["O", 0.023, 0.9625, 0.6456], ["O", 0.3731, 0.1495, 0.9633], ["O", 0.538, 0.1918, 0.2773], ["Ga", 0.6738, 0.3828, 0.9952], ["O", 0.7522, 0.9427, 0.9415], ["O", 0.8844, 0.5457, 0.4988], ["O", 0.0602, 0.1691, 0.8526], ["O", 0.2279, 0.1987, 0.2077], ["B", 0.4131, 0.1632, 0.0655], ["O", 0.0259, 0.6663, 0.461], ["O", 0.8157, 0.0128, 0.5595], ["O", 0.2171, 0.6315, 0.6891], ["O", 0.5039, 0.8506, 0.3673], ["O", 0.8032, 0.1641, 0.2052], ["Ga", 0.7889, 0.3274, 0.739], ["B", 0.4166, 0.644, 0.7903], ["O", 0.9551, 0.0813, 0.1209], ["O", 0.0229, 0.9921, 0.4568], ["B", 0.2509, 0.6434, 0.273], ["B", 0.3219, 0.4716, 0.1782], ["B", 0.6649, 0.8698, 0.932], ["O", 0.5178, 0.6643, 0.8302], ["O", 0.358, 0.805, 0.6349], ["O", 0.4108, 0.4578, 0.1117], ["B", 0.1179, 0.6905, 0.4058], ["B", 0.2656, 0.8097, 0.3718], ["O", 0.8714, 0.7097, 0.0837], ["O", 0.702, 0.0945, 0.4247], ["O", 0.1362, 0.7098, 0.8469], ["O", 0.5316, 0.3619, 0.9956], ["O", 0.7563, 0.3025, 0.082], ["O", 0.7495, 0.1175, 0.0224], ["O", 0.6207, 0.7013, 0.3601], ["O", 0.1641, 0.3369, 0.5872], ["O", 0.5838, 0.6975, 0.5528], ["B", 0.6183, 0.6788, 0.7856], ["B", 0.507, 0.0781, 0.2292], ["O", 0.9605, 0.7907, 0.8658], ["O", 0.7126, 0.343, 0.3107], ["B", 0.7154, 0.4354, 0.3683], ["O", 0.3638, 0.2669, 0.3294], ["O", 0.4007, 0.9941, 0.8495], ["B", 0.56, 0.6602, 0.4537], ["O", 0.2097, 0.2179, 0.7364], ["B", 0.5959, 0.2369, 0.6496], ["B", 0.816, 0.4683, 0.5435], ["B", 0.0454, 0.7589, 0.8036], ["B", 0.1659, 0.1547, 0.8192], ["O", 0.0451, 0.3197, 0.7334], ["O", 0.1699, 0.7881, 0.4241], ["O", 0.4178, 0.4263, 0.516], ["O", 0.4418, 0.9874, 0.5921], ["O", 0.02, 0.1432, 0.5776], ["B", 0.3106, 0.605, 0.6363], ["O", 0.7281, 0.4381, 0.479], ["B", 0.3963, 0.8945, 0.6147], ["O", 0.322, 0.9029, 0.3933], ["Ga", 0.7344, 0.6747, 0.0509]]}, "structure_after_r2scan": {"lattice_angstrom": [[11.679, 0.169, 0.324], [0.169, 12.193, 0.151], [0.324, 0.151, 12.872]], "sites_fractional": [["B", 0.3095, 0.0672, 0.9174], ["B", 0.084, 0.3653, 0.5519], ["B", 0.6026, 0.8147, 0.3078], ["O", 0.1863, 0.6151, 0.3432], ["O", 0.4828, 0.1674, 0.639], ["B", 0.4211, 0.9423, 0.3403], ["B", 0.1235, 0.2616, 0.6998], ["B", 0.9722, 0.8529, 0.6483], ["O", 0.0036, 0.3091, 0.5016], ["O", 0.6469, 0.7512, 0.6938], ["O", 0.6252, 0.2604, 0.7256], ["B", 0.4795, 0.3607, 0.0862], ["O", 0.3019, 0.578, 0.5446], ["O", 0.5266, 0.0112, 0.751], ["O", 0.8391, 0.2401, 0.8201], ["O", 0.3319, 0.5942, 0.2056], ["O", 0.3306, 0.6788, 0.8408], ["B", 0.9096, 0.0857, 0.2004], ["B", 0.9519, 0.2249, 0.8055], ["O", 0.7791, 0.9578, 0.11], ["B", 0.0017, 0.549, 0.5052], ["O", 0.519, 0.3485, 0.5924], ["O", 0.6653, 0.7854, 0.0018], ["O", 0.078, 0.9034, 0.0794], ["O", 0.6232, 0.0318, 0.2078], ["B", 0.4629, 0.2458, 0.3343], ["O", 0.7317, 0.6288, 0.8109], ["O", 0.7459, 0.5547, 0.9866], ["O", 0.104, 0.1084, 0.3223], ["B", 0.2241, 0.6811, 0.799], ["O", 0.8131, 0.4247, 0.6463], ["O", 0.4671, 0.0942, 0.1128], ["O", 0.4277, 0.0363, 0.2864], ["B", 0.1633, 0.1279, 0.2289], ["O", 0.8655, 0.8382, 0.6117], ["O", 0.6971, 0.616, 0.1864], ["B", 0.7336, 0.5446, 0.8804], ["O", 0.174, 0.0462, 0.1569], ["O", 0.0835, 0.4756, 0.54], ["B", 0.0289, 0.0135, 0.54], ["B", 0.0191, 0.0373, 0.3508], ["O", 0.6941, 0.5305, 0.3594], ["B", 0.7869, 0.906, 0.5667], ["B", 0.4716, 0.0641, 0.6729], ["O", 0.6837, 0.8451, 0.2357], ["O", 0.5061, 0.2653, 0.4285], ["O", 0.5417, 0.8786, 0.8894], ["B", 0.2787, 0.3023, 0.2389], ["B", 0.971, 0.203, 0.5092], ["B", 0.4826, 0.9596, 0.8399], ["O", 0.4011, 0.2795, 0.0886], ["B", 0.3916, 0.5407, 0.4832], ["Ga", 0.976, 0.8218, 0.0218], ["B", 0.6921, 0.9458, 0.1855], ["O", 0.4604, 0.6135, 0.4257], ["B", 0.6446, 0.7659, 0.5901], ["O", 0.723, 0.435, 0.8597], ["O", 0.3072, 0.761, 0.2882], ["B", 0.802, 0.206, 0.0887], ["O", 0.925, 0.0287, 0.2915], ["O", 0.1926, 0.0716, 0.9077], ["O", 0.8715, 0.1793, 0.4632], ["O", 0.4097, 0.5848, 0.6926], ["Ga", 0.6964, 0.2008, 0.3083], ["O", 0.265, 0.4111, 0.2134], ["B", 0.0798, 0.0052, 0.114], ["O", 0.0151, 0.7771, 0.7152], ["B", 0.6776, 0.6086, 0.2861], ["B", 0.4759, 0.3477, 0.497], ["O", 0.6854, 0.8602, 0.5423], ["B", 0.745, 0.0247, 0.0256], ["B", 0.794, 0.095, 0.4725], ["O", 0.0368, 0.9416, 0.6212], ["O", 0.357, 0.148, 0.9701], ["O", 0.5418, 0.1956, 0.2628], ["Ga", 0.7179, 0.399, 0.0062], ["O", 0.6884, 0.9785, 0.9506], ["O", 0.8889, 0.528, 0.5024], ["O", 0.0151, 0.1502, 0.8637], ["O", 0.2046, 0.2283, 0.2068], ["B", 0.4113, 0.1716, 0.0574], ["O", 0.0378, 0.6508, 0.4729], ["O", 0.8102, 0.0141, 0.547], ["O", 0.211, 0.6372, 0.7034], ["O", 0.5122, 0.8669, 0.3525], ["O", 0.8187, 0.1635, 0.1947], ["Ga", 0.752, 0.3357, 0.7459], ["B", 0.4236, 0.6377, 0.7835], ["O", 0.9817, 0.0767, 0.1161], ["O", 0.0208, 0.9776, 0.4408], ["B", 0.273, 0.6549, 0.278], ["B", 0.3469, 0.4853, 0.1857], ["B", 0.6355, 0.8767, 0.9492], ["O", 0.5315, 0.6451, 0.8175], ["O", 0.3735, 0.7996, 0.6178], ["O", 0.4492, 0.4573, 0.1348], ["B", 0.1348, 0.6811, 0.4196], ["B", 0.2676, 0.8194, 0.3736], ["O", 0.8992, 0.7188, 0.0881], ["O", 0.7075, 0.0963, 0.4079], ["O", 0.1337, 0.7279, 0.8549], ["O", 0.5817, 0.3442, 0.0364], ["O", 0.8189, 0.3121, 0.0709], ["O", 0.7652, 0.1342, 0.0199], ["O", 0.6177, 0.7036, 0.3444], ["O", 0.1654, 0.3132, 0.6115], ["O", 0.596, 0.6874, 0.5332], ["B", 0.6338, 0.674, 0.7716], ["B", 0.5108, 0.0838, 0.2133], ["O", 0.9644, 0.8362, 0.8844], ["O", 0.7115, 0.3469, 0.3024], ["B", 0.7238, 0.42, 0.377], ["O", 0.3555, 0.2713, 0.3121], ["O", 0.3713, 0.9842, 0.8718], ["B", 0.5551, 0.6674, 0.4414], ["O", 0.1871, 0.1917, 0.7605], ["B", 0.547, 0.259, 0.655], ["B", 0.8188, 0.4463, 0.5439], ["B", 0.0369, 0.781, 0.8177], ["B", 0.1312, 0.1379, 0.8442], ["O", 0.011, 0.2856, 0.7287], ["O", 0.1782, 0.7827, 0.4362], ["O", 0.4105, 0.4336, 0.4625], ["O", 0.3958, 0.0044, 0.6155], ["O", 0.0343, 0.1238, 0.5585], ["B", 0.3065, 0.6018, 0.6467], ["O", 0.7532, 0.3927, 0.4755], ["B", 0.3817, 0.8992, 0.6166], ["O", 0.3194, 0.9151, 0.3927], ["Ga", 0.7543, 0.6859, 0.0681]]}, "run_times": ["r²SCAN and HSE06 on the channel's crystal in our DFT code (8 atoms): 8 s on 16 vCPUs (Intel Xeon).", "melt, quench and vibrations of the glass with PET-MAD, 6 runs (130 atoms): 2,469 to 3,295 s each on 4 vCPUs (AMD EPYC).", "r²SCAN relaxation of the glass in our DFT code, 6 runs (130 atoms): 175 to 1,091 s each on 16 vCPUs (AMD EPYC, Intel Xeon).", "levels of the glass in our DFT code, once with HSE06 and twice with dielectric-dependent PBE0, 6 runs (130 atoms): 273 to 951 s each on 16 vCPUs (AMD EPYC, Intel Xeon).", "melt and quench of the insulator on the channel with PET-MAD, 10 runs (305 atoms): 729 to 2,109 s each on 16 vCPUs (AMD EPYC, Intel Xeon).", "r²SCAN relaxation of the stack in our DFT code, 10 runs (401 atoms): 238 to 690 s each on 16 vCPUs (Intel Xeon)."]}